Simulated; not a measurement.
{"formula": "CoTaNbO6", "space_group": "P4_2nm", "property": "magnetic ordering temperature, exchange couplings and magnons", "method": {"name": "r²SCAN+U (U = 2.3 eV on Co) fit to collinear orders' energies, with a classical Monte Carlo", "program": "The DFT code and UppASD 6.0.2", "known_error": "On oxides and fluorides with a U it was mostly too low, and came within a quarter of the measured ordering temperature for 7 of 9 in our first test but only 1 of 11 in a second, where it gave 0.1 to 2 times the measured one, and it was far too high for a ferromagnetic iodide."}, "notes": ["These values belong to the calculated collinear order, which may well not be the real one, and another order would have others.", "The couplings are from the energies of collinear orders, with the relaxed crystal held. 14 runs were made, in cells of up to 36 atoms. The k-meshes have 24 to 75 points.", "The model leaves out anisotropy, which can hold a collinear order against a small gain.", "The Curie–Weiss temperature is much rougher than an ordering temperature, and can have the wrong sign where couplings compete.", "A coupling's neighbours are the number of such pairs that an atom of its first site has, on average.", "With the same couplings, quantum spins S would have mean-field and Curie–Weiss temperatures (S + 1)/S times as large as these classical ones.", "With a U the couplings and magnons may still be too strong. Classical spins order too low, which can hide that in the temperature.", "The values leave out spin–orbit coupling.", "The remaining notes are on the crystal's structure and ground state.", "In our tests on oxides, the gap in r²SCAN with a U missed measured ones by 0.5 eV on average, and was about as often too wide as too narrow.", "r²SCAN+U can choose the wrong magnetic order, or give one to a crystal that really has none."], "caution": "Some of these results are doubtful; see the notes after them.", "structure": {"cell": {"a": 4.751, "c": 9.152}, "sites": [["Co", "2a", 0, 0, 0], ["Ta", "2a", 0, 0, 0.3314], ["Nb", "2a", 0, 0, 0.6694], ["O", "4c", 0.1889, 0.1889, 0.4997], ["O", "4c", 0.2042, 0.2042, 0.1765], ["O", "4c", 0.2047, 0.2047, 0.8236]], "relaxed_in": "r²SCAN+U (U = 2.3 eV on Co)", "starting_structure": "a calculated one from the Alexandria database"}, "values": {"neel_temperature_K": 0.86, "mean_field_temperature_K": 12, "curie_weiss_temperature_K": -8.9, "model_keeps_the_order": false, "magnon_bandwidth_meV": null, "mean_spins_with_what_they_induce_μB": {"Co": 3.0}, "chief_couplings": [{"pair": "Co–Co", "distance_Å": 4.75, "neighbours": 4, "spins": "half opposed", "J_meV": -0.01}, {"pair": "Co–Co", "distance_Å": 5.68, "neighbours": 4, "spins": "half opposed", "J_meV": 0.1}, {"pair": "Co–Co", "distance_Å": 5.68, "neighbours": 4, "spins": "half opposed", "J_meV": 0.09}, {"pair": "Co–Co", "distance_Å": 6.72, "neighbours": 2, "spins": "opposed", "J_meV": -1.52}, {"pair": "Co–Co", "distance_Å": 9.15, "neighbours": 2, "spins": "parallel", "J_meV": 0.0}]}, "ground_state": {"method": "r²SCAN+U", "program": "dft", "energy_above_hull_meV_per_atom": 12, "magnetic_order": "antiferromagnetic"}, "notes_on_the_results": {"notes": ["They are fitted to E = −Σ J e·e over pairs of unit vectors, so a positive J favours parallel spins. There are 5 couplings, out to 9.2 Å, which take in those of longer bonds. The fit has no separate term for 3 bonds within that reach, the shortest at 6.72 Å, so their couplings are either missing or taken in by others. The fit misses the energies by 0.00 meV per spin, where those energies span 3.5 meV per spin.", "All of one atom's couplings add up to: Co +3.03 meV. In such a sum each counts as positive where it favours this order. In the model, parallel spins lie 2.7 meV per spin above this order, with the structure held.", "Cooled in UppASD, the model ends in a spiral or canted state, 0.01 meV per spin below this order. That gain is 0.8% of the cooled state's energy. In that state the Co–Co pairs at 5.68 Å that are opposed in this order have a mean cosine of +0.06, and the Co–Co pairs at 5.68 Å that are parallel in this order have a mean cosine of +0.06.", "In a classical Monte Carlo (UppASD) the cooled state orders at 0.86 K, against 12 K in mean field. That state isn't the collinear order that was calculated, but is nearly level with it and has no net moment either, so its temperatures are taken for the crystal's. In one direction its order has next to no stiffness, since its layers or chains are hardly coupled or since couplings cancel, and a lone layer or chain of such spins never quite orders. So the Monte Carlo's figure is only an estimate: the temperature at which the order spreads across the finite sample that was simulated, or across one of its layers. Whether and where the real crystal orders would depend on its anisotropy and on quantum fluctuations, which are left out."]}, "run_times": {"this_property": ["r²SCAN+U single point, 5 runs (36 atoms, spin-polarised): from 22 s (24 k-points) to 26 s (32 k-points) on 16 vCPUs (AMD EPYC), summing to 2.0 min.", "r²SCAN+U single point, 9 runs (spin-polarised): from 21 s (18 atoms, 75 k-points) to 68 s (36 atoms, 24 k-points) on 4 vCPUs (AMD EPYC), summing to 6.9 min.", "UppASD, classical Heisenberg Monte Carlo temperature scan with the model's ground state (4 spins and 32 couplings per cell, supercells of some thousands of spins): 52 s on 16 vCPUs (AMD EPYC).", "Together these used 73 vCPU-minutes."]}}